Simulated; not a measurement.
{"series": "Core levels of the products of the adsorption of CF2 on monoclinic HfO₂(-111)", "what_changes": "how the surface is ended", "about": "These values are gathered from the members' own records, and the series may have further members that aren't given here. A pair of members is compared in the methods that have both. The methods disagree on it if two put it in opposite orders, each by more than any stated margin, and it's otherwise too close to tell if one is within that margin. Signs are counted likewise. A percentage is null where the mean size is within the margin. Agreement between methods doesn't show that they're right.", "quantities": [{"quantity": "F 1s binding energy from the clean face's vacuum level, in eV", "methods_and_checks": ["Plane-wave PAW DFT in VASP 6.6.1, as the difference of total energies with and without a core hole, corrected on a surface for the hole's periodic images. Each functional takes the same structure, which r²SCAN+rVV10 in our DFT code relaxed, mostly from a learned potential's proposal. Each element's binding energies are tied to one measured line, so the functionals' agreement on their size shows little, and it's their changes between members that test them. The runs have a frozen core, and on our test molecules r²SCAN's 2p shifts of Al, Si, P and S were on average 6 to 7% larger than all-electron PySCF's, by up to 0.6 eV, and some metals' were off by as large a share or more. A small shift whose initial- and final-state parts nearly cancel can be off by a larger one. A member with unlike atoms of an element gives the sort that its note names. Unless the quantity names an element, that atom can be of another element from one member to the next, as the one that binds comes first. Outside metals each face has its own zero, its vacuum level, so a change of binding energy between faces includes that of their potentials, and spectra wouldn't show it as it stands. Members can differ in their site and coverage, and their own records have the known errors."], "members": [{"member": "bare monoclinic HfO₂(-111)", "note": "1s of F, bonded to Hf of the surface; its sort is unchecked against measurements", "r²SCAN": 688.94, "HSE06": 688.86, "PBEsol": 688.99}, {"member": "hydroxylated monoclinic HfO₂(-111), with 2.3 terminal OH and 2.3 bridging OH per nm²", "note": "1s of F, bonded to Hf of the surface; its sort is unchecked against measurements", "r²SCAN": 689.32, "HSE06": 689.26, "PBEsol": 689.34}], "agreement": {"margin": 0.1, "all methods": {"on_each_member's_sign": {"agree": 2, "disagree": 0}, "on_each_pair's_order": {"agree": 1, "disagree": 0}}, "HSE06 against r²SCAN": {"on_each_member's_sign": {"agree": 2, "disagree": 0}, "on_each_pair's_order": {"agree": 1, "disagree": 0}, "mean_difference": -0.07, "mean_absolute_difference_as_percent_of_the_mean_size": 0.0, "mean_absolute_difference_in_changes_between_members_as_percent_of_their_mean_size": 5.3}, "PBEsol against r²SCAN": {"on_each_member's_sign": {"agree": 2, "disagree": 0}, "on_each_pair's_order": {"agree": 1, "disagree": 0}, "mean_difference": 0.035, "mean_absolute_difference_as_percent_of_the_mean_size": 0.0, "mean_absolute_difference_in_changes_between_members_as_percent_of_their_mean_size": 7.9}}}, {"quantity": "shift from free CF2's F bonded to C, in eV", "methods_and_checks": ["Plane-wave PAW DFT in VASP 6.6.1, as the difference of total energies with and without a core hole, corrected on a surface for the hole's periodic images. Each functional takes the same structure, which r²SCAN+rVV10 in our DFT code relaxed, mostly from a learned potential's proposal. Each element's binding energies are tied to one measured line, so the functionals' agreement on their size shows little, and it's their changes between members that test them. The runs have a frozen core, and on our test molecules r²SCAN's 2p shifts of Al, Si, P and S were on average 6 to 7% larger than all-electron PySCF's, by up to 0.6 eV, and some metals' were off by as large a share or more. A small shift whose initial- and final-state parts nearly cancel can be off by a larger one. A member with unlike atoms of an element gives the sort that its note names. Unless the quantity names an element, that atom can be of another element from one member to the next, as the one that binds comes first. Outside metals each face has its own zero, its vacuum level, so a change of binding energy between faces includes that of their potentials, and spectra wouldn't show it as it stands. Members can differ in their site and coverage, and their own records have the known errors."], "members": [{"member": "bare monoclinic HfO₂(-111)", "note": "1s of F, bonded to Hf of the surface; counted from free CF2's F bonded to C; its sort is unchecked against measurements", "r²SCAN": -6.55, "HSE06": -6.6, "PBEsol": -6.54}, {"member": "hydroxylated monoclinic HfO₂(-111), with 2.3 terminal OH and 2.3 bridging OH per nm²", "note": "1s of F, bonded to Hf of the surface; counted from free CF2's F bonded to C; its sort is unchecked against measurements", "r²SCAN": -6.17, "HSE06": -6.21, "PBEsol": -6.19}], "agreement": {"margin": 0.1, "all methods": {"on_each_member's_sign": {"agree": 2, "disagree": 0}, "on_each_pair's_order": {"agree": 1, "disagree": 0}}, "HSE06 against r²SCAN": {"on_each_member's_sign": {"agree": 2, "disagree": 0}, "on_each_pair's_order": {"agree": 1, "disagree": 0}, "mean_difference": -0.045, "mean_absolute_difference_as_percent_of_the_mean_size": 0.7, "mean_absolute_difference_in_changes_between_members_as_percent_of_their_mean_size": 2.6}, "PBEsol against r²SCAN": {"on_each_member's_sign": {"agree": 2, "disagree": 0}, "on_each_pair's_order": {"agree": 1, "disagree": 0}, "mean_difference": -0.005, "mean_absolute_difference_as_percent_of_the_mean_size": 0.2, "mean_absolute_difference_in_changes_between_members_as_percent_of_their_mean_size": 7.9}}}, {"quantity": "shift from the substrate's own line, of a surface atom that the species has changed, in eV", "methods_and_checks": ["Plane-wave PAW DFT in VASP 6.6.1, as the difference of total energies with and without a core hole, corrected on a surface for the hole's periodic images. Each functional takes the same structure, which r²SCAN+rVV10 in our DFT code relaxed, mostly from a learned potential's proposal. Each element's binding energies are tied to one measured line, so the functionals' agreement on their size shows little, and it's their changes between members that test them. The runs have a frozen core, and on our test molecules r²SCAN's 2p shifts of Al, Si, P and S were on average 6 to 7% larger than all-electron PySCF's, by up to 0.6 eV, and some metals' were off by as large a share or more. A small shift whose initial- and final-state parts nearly cancel can be off by a larger one. A member with unlike atoms of an element gives the sort that its note names. Unless the quantity names an element, that atom can be of another element from one member to the next, as the one that binds comes first. Outside metals each face has its own zero, its vacuum level, so a change of binding energy between faces includes that of their potentials, and spectra wouldn't show it as it stands. Members can differ in their site and coverage, and their own records have the known errors."], "members": [{"member": "bare monoclinic HfO₂(-111)", "note": "4f7/2 of surface Hf bonded to 6 O, and to F of the species; its sort is unchecked against measurements", "r²SCAN": -0.12, "HSE06": -0.12, "PBEsol": -0.12}, {"member": "hydroxylated monoclinic HfO₂(-111), with 2.3 terminal OH and 2.3 bridging OH per nm²", "note": "4f7/2 of surface Hf bonded to 6 O, and to F of the species; its sort is unchecked against measurements", "r²SCAN": 0.21, "HSE06": 0.23, "PBEsol": 0.21}], "agreement": {"margin": 0.1, "all methods": {"on_each_member's_sign": {"agree": 2, "disagree": 0}, "on_each_pair's_order": {"agree": 1, "disagree": 0}}, "HSE06 against r²SCAN": {"on_each_member's_sign": {"agree": 2, "disagree": 0}, "on_each_pair's_order": {"agree": 1, "disagree": 0}, "mean_difference": 0.01, "mean_absolute_difference_as_percent_of_the_mean_size": 6.1, "mean_absolute_difference_in_changes_between_members_as_percent_of_their_mean_size": 6.1}, "PBEsol against r²SCAN": {"on_each_member's_sign": {"agree": 2, "disagree": 0}, "on_each_pair's_order": {"agree": 1, "disagree": 0}, "mean_difference": 0.0, "mean_absolute_difference_as_percent_of_the_mean_size": 0.0, "mean_absolute_difference_in_changes_between_members_as_percent_of_their_mean_size": 0.0}}}]}